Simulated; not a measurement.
{"formula": "Cs2LiAlBi2", "space_group": "Ibam", "property": "electric field gradients and quadrupole couplings", "method": {"name": "r²SCAN+rVV10", "program": "dft", "known_error": "In our tests on 74 crystals, 83 quadrupole couplings of various elements lay typically 10% from the measured ones, and within 25% four times in five, though small ones can be far off."}, "notes": ["The gradients are for atoms at rest. Vzz is the tensor's principal value of largest size. A coupling is the size of eQVzz/h, for the isotope's tabulated quadrupole moment Q (Stone, IAEA, INDC(NDS)-0833, 2021, and for Bi arXiv:2503.19488). The gradients are calculated with harder PAW data than usual, which can change the gradients at elements other than Bi by about a tenth.", "Spin–orbit coupling is left out, which can move the gradients at and beside Bi. In our tests it moved some heavy elements' by next to nothing, and Bi's in Bi₂Se₃ by over half.", "The remaining notes are on the crystal's structure and ground state.", "Without spin–orbit coupling, the gap in r²SCAN+rVV10 of a compound of Pb, Bi or Po can be far wider than the real one, as it is in PbTe and Bi₂Te₃.", "With spin–orbit coupling a gap in r²SCAN+rVV10 is usually too narrow, so it needn't be nearer the real one than the gap without."], "values": {"sites": {"Cs": {"Vzz_1e21_V_per_m2": -2.17, "asymmetry": 0.37, "isotope": "133Cs", "quadrupole_coupling_size_MHz": 0.18, "highest_NQR_line_MHz": 0.038}, "Li": {"Vzz_1e21_V_per_m2": 0.082, "asymmetry": 0.43, "isotope": "7Li", "quadrupole_coupling_size_MHz": 0.08, "highest_NQR_line_MHz": 0.041}, "Al": {"Vzz_1e21_V_per_m2": 0.36, "asymmetry": 0.11, "isotope": "27Al", "quadrupole_coupling_size_MHz": 1.27, "highest_NQR_line_MHz": 0.38}, "Bi": {"Vzz_1e21_V_per_m2": -32.1, "asymmetry": 0.1, "Vzz_axis": "at 88° to its shortest bond (to Al)", "isotope": "209Bi", "quadrupole_coupling_size_MHz": 327, "highest_NQR_line_MHz": 54.5}}}, "structure": {"cell": {"a": 7.089, "b": 17.36, "c": 7.034}, "sites": [["Cs", "8j", 0.2318, 0.1724, 0], ["Li", "4a", 0, 0, 0.25], ["Al", "4b", 0.5, 0, 0.25], ["Bi", "8j", 0.2265, 0.4128, 0]], "relaxed_in": "r²SCAN+rVV10", "starting_structure": "a calculated one from the Alexandria database"}, "ground_state": {"method": "r²SCAN+rVV10", "program": "dft", "energy_above_hull_meV_per_atom": 0, "magnetic_order": "none"}, "notes_on_the_results": {"notes": ["Among the atoms of Bi, Vzz lies along 2 different directions.", "By Löwdin's projections, Bi's p orbital along the axis of Vzz holds 1.46 electrons, and the two across it 1.20 each on average. These counts move charge from anions to cations, so they compare only between sites with like neighbours, and to about 0.03 electron. In our tests such counts followed large changes of a gradient, but not always those of about 10%."]}, "run_times": {"this_property": ["r²SCAN+rVV10 single point with electric field gradients (12 atoms, 120 k-points, 800 eV cutoff): 69 s on 4 vCPUs (AMD EPYC).", "r²SCAN+rVV10 single point (12 atoms, 120 k-points): 20 s on 4 vCPUs (AMD EPYC).", "Together these used 5.9 vCPU-minutes."]}}